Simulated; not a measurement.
{"material": "amorphous SiO₂/largely crystalline HfO₂ with an oxide layer of 75% Sr and 25% Nb", "family": "dipole layers between amorphous silica and largely crystalline hafnia", "design": {"dopant": "Nb", "codopant": "Sr", "share": 75}, "added_cations_1e14_per_cm2": {"Nb": 1.81, "Sr": 5.44}, "method": "Learned potentials made this structure. NEP89 quenched the two films, and PET-MAD relaxed them, and then, with every mass set to 25 u, melted the middle of the stack at 5000 K, held it at 3200 K for 4.5 ps, cooled it to 1400 K in 9 ps and then to 100 K, and relaxed it. r²SCAN at 500 eV (PAW, Γ point, dipole correction) then relaxed it for up to 12 steps, towards 0.12 eV/Å. Atoms tagged 0 stayed where the potentials put them, and those tagged 2 moved as one body. The undoped stacks' and crystalline oxides' values were calculated beforehand in the DFT code, with the same PAW files. A threshold shift is the vacuum step of a blank, which is the same stack with a layer of HfO₂, less this stack's.", "check_against_measurements": "This method missed its check: for six elements, differences between mean shifts were 0.32 V off, where 0.25 was allowed and predicting no change gives 0.44. That supports a large change's direction, and not its size. The other quantities are unchecked. No measured shift was compared for Nb. Measured with Sr alone, in other stacks: the most negative of five caps of unknown dose (Kirsch et al., Applied Physics Letters, 2008), whose shifts were 0.25 to 0.6 V in size (Sivasubramani et al., VLSI Symposium 2007).", "limits": "There is no silicon channel, gate metal or fixed charge, and the layer was put at the interface by hand. The potentials have no explicit long-range electrostatics. PET-MAD's energies favour large dipoles more than r²SCAN's do, so it probably exaggerates differences between layers. The slab's free faces can set its gap. The melt's height is fixed by an assumed volume for each oxide, which the added thickness mostly repeats.", "note": "This is one small glass. Its step scatters from glass to glass by 0.6 to 1.2 V, depending on the layer, so only the mean of many is a prediction. A state's shares are as the DFT code divides it among the atoms, and another division would give other shares.", "zero_of_the_shifts": "The blank only adds HfO₂ to HfO₂, which should shift nothing, yet its vacuum step lies 0.26 ± 0.05 V from that of the stack with no layer, for an unknown cause. So the zero of these shifts is unsure by about that much, and those from the blank were mostly more negative than the measured ones.", "threshold_shift_of_all_cells_V": {"mean": -0.974, "standard_error": 0.083, "cells": 128, "mean_from_the_stack_with_no_layer": -0.709}, "r2SCAN": {"vacuum_step_hafnia_less_silica_eV": 0.976, "slab_gap_eV": 2.915, "highest_filled_state_shares": {"O": 0.94, "Si": 0.0, "Hf": 0.06, "Sr": 0.0, "Nb": 0.0}, "lowest_empty_state_shares": {"O": 0.31, "Si": 0.01, "Hf": 0.03, "Sr": 0.01, "Nb": 0.64}, "threshold_shift_V": -1.429, "largest_force_left_eV_per_angstrom": 0.111, "dopants": {"Nb": {"effective_coordination_number": 4.01, "oxygen_bond_angstrom": 1.871, "share_of_its_oxygens_on_Si": 0.22, "share_of_its_oxygens_on_Hf": 0.56}, "Sr": {"effective_coordination_number": 5.64, "oxygen_bond_angstrom": 2.492, "share_of_its_oxygens_on_Si": 0.6, "share_of_its_oxygens_on_Hf": 0.44}}, "Si_O_Si_bridges": 41, "oxygens_on_one_Si": 14, "O_O_bonds": 0}, "structure_from_the_learned_potentials": {"cell_angstrom": [10.5, 10.5, 30.0], "elements": "O O Si Si Si O O O Si O O Si O O Si O Si O Si Si O O O O O Si O Si O O O O Si O Si Si O O Si O O O O Si O O O O O O Si O O Si O O O O O O Si O Si O Si Si O O O Si Si O O O O O O O Hf O O Hf O Hf O Hf Hf O Hf O Hf Hf O O Hf O O O Hf O O O O O O Hf O O Hf O O Hf O O Hf O Hf O Hf O Hf Hf Hf O Hf O Hf O O O Hf O O O O O O O O O Hf O O Hf Sr Sr O O O O O O Sr O O O Nb Sr Sr O O Sr Nb", "tags": "1110001110011001101110100001111000000010001001111010111100111110101110002211112111212211122112112221222112211121111121111221221112121211221111121111111111111111111", "positions_angstrom": [[4.518, 2.924, 10.324], [0.084, 0.531, 11.014], [1.373, 7.03, 11.073], [5.177, 0.056, 7.191], [10.236, 8.836, 7.576], [8.065, 0.122, 8.89], [1.486, 3.286, 14.442], [1.991, 0.843, 13.793], [6.69, 0.623, 9.672], [1.141, 4.42, 7.97], [4.697, 5.555, 6.01], [4.341, 3.934, 13.856], [5.881, 4.06, 13.637], [2.021, 5.082, 5.605], [1.091, 3.98, 6.404], [2.917, 6.926, 11.517], [7.557, 9.906, 12.473], [6.965, 6.523, 7.153], [10.138, 9.525, 10.756], [7.068, 6.102, 10.85], [1.124, 6.559, 9.542], [5.476, 10.496, 8.754], [7.895, 6.714, 9.556], [4.266, 1.364, 6.791], [8.49, 2.088, 7.161], [3.159, 6.142, 6.136], [2.283, 10.496, 5.82], [3.171, 3.597, 11.004], [0.433, 6.066, 11.952], [1.958, 2.589, 11.019], [5.717, 6.919, 11.246], [9.384, 10.019, 6.781], [2.674, 8.983, 6.334], [4.204, 9.258, 6.911], [2.622, 1.268, 6.804], [8.585, 3.684, 6.817], [8.774, 4.814, 7.997], [2.877, 6.382, 7.723], [5.826, 3.613, 9.631], [6.706, 0.15, 6.584], [2.934, 7.616, 5.452], [1.292, 8.655, 7.165], [4.204, 9.163, 11.098], [8.154, 0.487, 7.312], [1.854, 2.555, 6.225], [8.212, 6.026, 12.018], [2.939, 4.775, 9.903], [6.762, 8.74, 13.36], [6.643, 4.559, 10.628], [9.471, 7.399, 7.384], [4.621, 5.779, 16.011], [7.084, 4.106, 6.226], [9.662, 3.762, 11.342], [2.418, 1.96, 14.851], [6.714, 2.252, 9.39], [4.33, 7.868, 13.366], [10.009, 3.853, 5.971], [5.543, 4.683, 8.374], [8.793, 9.183, 11.637], [0.885, 8.574, 11.359], [9.593, 5.142, 12.105], [5.687, 6.895, 15.318], [4.354, 7.737, 11.704], [2.164, 1.002, 8.363], [5.541, 8.266, 14.378], [2.068, 5.464, 8.786], [4.967, 8.599, 18.432], [3.495, 4.152, 12.469], [6.727, 0.16, 11.221], [8.352, 6.4, 8.016], [6.032, 5.204, 6.9], [10.206, 9.215, 9.157], [9.484, 3.33, 22.904], [1.979, 10.19, 22.285], [9.959, 1.707, 21.001], [9.529, 3.731, 19.216], [9.238, 9.835, 19.929], [3.68, 6.198, 17.259], [3.421, 8.59, 22.733], [1.278, 6.367, 18.627], [7.733, 4.501, 21.079], [8.358, 8.514, 18.87], [10.063, 8.674, 24.548], [5.895, 3.632, 21.488], [2.009, 1.595, 24.21], [3.19, 1.554, 22.547], [8.303, 0.787, 15.647], [5.061, 5.662, 21.56], [5.749, 2.967, 17.627], [4.238, 3.372, 22.699], [8.796, 1.411, 22.699], [0.55, 10.429, 20.572], [1.021, 8.548, 20.367], [6.92, 4.746, 23.444], [6.0, 0.144, 21.688], [0.114, 4.819, 16.436], [9.875, 7.024, 22.662], [7.322, 7.737, 24.475], [6.046, 6.61, 23.523], [4.578, 1.021, 18.089], [9.99, 10.165, 22.408], [1.614, 3.546, 22.41], [2.09, 8.642, 24.363], [7.035, 1.996, 21.975], [1.968, 9.276, 16.285], [0.736, 6.916, 24.123], [1.833, 6.806, 22.425], [2.103, 1.693, 20.52], [7.944, 5.083, 19.24], [2.469, 4.988, 20.511], [2.002, 5.021, 24.433], [5.636, 9.975, 17.247], [6.658, 9.386, 20.21], [8.982, 2.6, 15.323], [2.706, 1.68, 18.406], [6.852, 6.801, 19.008], [8.829, 5.234, 22.664], [9.622, 1.134, 17.337], [0.583, 3.28, 20.562], [5.614, 4.588, 16.456], [0.648, 6.654, 20.502], [3.133, 5.167, 22.724], [0.621, 3.378, 24.104], [6.117, 3.745, 19.408], [8.492, 8.533, 23.07], [10.005, 1.413, 24.391], [5.524, 7.637, 20.36], [10.337, 4.996, 21.27], [9.277, 6.75, 19.558], [7.489, 10.327, 23.067], [2.602, 4.946, 18.553], [10.026, 5.204, 24.444], [10.027, 8.628, 17.595], [5.506, 8.382, 22.286], [7.526, 7.013, 22.018], [3.589, 8.086, 20.746], [4.051, 6.757, 23.785], [4.417, 0.014, 22.971], [1.382, 0.113, 18.599], [7.567, 9.531, 17.184], [9.751, 3.14, 17.321], [4.8, 1.622, 21.004], [3.785, 3.398, 17.947], [0.797, 10.263, 23.997], [7.576, 4.727, 14.978], [0.115, 2.417, 9.51], [6.601, 1.423, 16.57], [1.306, 3.298, 18.519], [3.932, 2.529, 14.637], [8.01, 0.515, 13.557], [1.372, 6.753, 14.658], [9.724, 4.874, 13.742], [10.296, 1.924, 13.061], [5.12, 9.451, 15.378], [10.04, 10.228, 15.16], [3.663, 5.135, 14.832], [0.398, 10.032, 16.844], [2.832, 0.374, 10.498], [2.048, 8.964, 13.96], [7.878, 3.963, 17.416], [2.046, 1.594, 16.411], [2.629, 8.341, 18.418], [0.838, 5.079, 14.782]]}, "structure_after_r2SCAN": {"cell_angstrom": [10.5, 10.5, 30.0], "elements": "O O Si Si Si O O O Si O O Si O O Si O Si O Si Si O O O O O Si O Si O O O O Si O Si Si O O Si O O O O Si O O O O O O Si O O Si O O O O O O Si O Si O Si Si O O O Si Si O O O O O O O Hf O O Hf O Hf O Hf Hf O Hf O Hf Hf O O Hf O O O Hf O O O O O O Hf O O Hf O O Hf O O Hf O Hf O Hf O Hf Hf Hf O Hf O Hf O O O Hf O O O O O O O O O Hf O O Hf Sr Sr O O O O O O Sr O O O Nb Sr Sr O O Sr Nb", "tags": "1110001110011001101110100001111000000010001001111010111100111110101110002211112111212211122112112221222112211121111121111221221112121211221111121111111111111111111", "positions_angstrom": [[4.58, 2.949, 10.326], [0.271, 0.534, 10.983], [1.511, 7.062, 11.023], [5.177, 0.056, 7.191], [10.236, 8.836, 7.576], [8.065, 0.122, 8.89], [1.891, 3.257, 14.309], [2.51, 0.886, 13.501], [6.702, 0.633, 9.66], [1.141, 4.42, 7.97], [4.697, 5.555, 6.01], [4.635, 4.082, 13.689], [6.134, 4.373, 13.366], [2.021, 5.082, 5.605], [1.091, 3.98, 6.404], [3.059, 6.968, 11.432], [7.724, 9.99, 12.417], [6.965, 6.523, 7.153], [10.268, 9.549, 10.733], [7.197, 6.069, 10.872], [1.164, 6.598, 9.508], [5.476, 10.496, 8.754], [7.962, 6.724, 9.56], [4.266, 1.364, 6.791], [8.49, 2.088, 7.161], [3.159, 6.142, 6.136], [2.283, 10.496, 5.82], [3.245, 3.652, 10.993], [0.615, 6.061, 11.887], [2.03, 2.652, 11.053], [5.849, 6.884, 11.253], [9.384, 10.019, 6.781], [2.674, 8.983, 6.334], [4.204, 9.258, 6.911], [2.622, 1.268, 6.804], [8.585, 3.684, 6.817], [8.774, 4.814, 7.997], [2.877, 6.382, 7.723], [5.887, 3.623, 9.617], [6.706, 0.15, 6.584], [2.934, 7.616, 5.452], [1.292, 8.655, 7.165], [4.366, 9.136, 10.878], [8.154, 0.487, 7.312], [1.854, 2.555, 6.225], [8.388, 5.979, 12.002], [2.979, 4.78, 9.858], [6.937, 8.803, 13.23], [6.786, 4.538, 10.564], [9.471, 7.399, 7.384], [4.967, 5.859, 15.858], [7.084, 4.106, 6.226], [9.815, 3.78, 11.201], [2.899, 1.968, 14.623], [6.721, 2.248, 9.324], [4.475, 8.027, 13.258], [10.009, 3.853, 5.971], [5.543, 4.683, 8.374], [8.914, 9.231, 11.569], [1.007, 8.59, 11.314], [9.793, 5.119, 12.034], [5.937, 7.003, 15.13], [4.504, 7.771, 11.614], [2.164, 1.002, 8.363], [5.722, 8.382, 14.25], [2.068, 5.464, 8.786], [5.453, 8.727, 18.223], [3.642, 4.305, 12.392], [6.818, 0.24, 11.218], [8.352, 6.4, 8.016], [6.032, 5.204, 6.9], [10.206, 9.215, 9.157], [9.974, 3.456, 22.686], [2.468, 10.316, 22.067], [10.424, 1.826, 20.765], [10.006, 3.917, 19.004], [9.748, 9.945, 19.683], [4.09, 6.309, 17.124], [3.911, 8.717, 22.515], [1.684, 6.513, 18.419], [8.226, 4.623, 20.865], [8.799, 8.646, 18.671], [10.553, 8.8, 24.33], [6.397, 3.757, 21.299], [2.499, 1.721, 23.992], [3.68, 1.68, 22.329], [8.718, 0.843, 15.549], [5.552, 5.802, 21.347], [6.169, 3.09, 17.478], [4.728, 3.498, 22.481], [9.286, 1.537, 22.481], [1.042, 10.548, 20.368], [1.528, 8.678, 20.17], [7.41, 4.872, 23.226], [6.484, 0.264, 21.481], [0.664, 4.878, 16.267], [10.365, 7.15, 22.444], [7.812, 7.863, 24.257], [6.536, 6.736, 23.305], [5.059, 1.161, 17.954], [10.479, 10.291, 22.19], [2.104, 3.672, 22.192], [2.58, 8.768, 24.145], [7.518, 2.114, 21.765], [2.356, 9.275, 16.08], [1.226, 7.043, 23.905], [2.322, 6.932, 22.207], [2.573, 1.806, 20.295], [8.398, 5.221, 19.036], [2.921, 5.072, 20.238], [2.492, 5.147, 24.215], [6.058, 10.127, 17.067], [7.162, 9.501, 19.992], [9.388, 2.67, 15.18], [3.168, 1.779, 18.214], [7.309, 6.928, 18.771], [9.319, 5.36, 22.446], [10.083, 1.236, 17.181], [1.035, 3.402, 20.361], [5.993, 4.683, 16.25], [1.094, 6.798, 20.301], [3.623, 5.293, 22.506], [1.111, 3.505, 23.886], [6.582, 3.886, 19.223], [8.982, 8.659, 22.852], [10.495, 1.54, 24.173], [6.008, 7.738, 20.169], [10.83, 5.124, 21.073], [9.722, 6.91, 19.379], [7.979, 10.453, 22.849], [2.931, 5.031, 18.295], [10.515, 5.33, 24.226], [10.404, 8.717, 17.315], [5.996, 8.508, 22.068], [8.009, 7.146, 21.795], [4.087, 8.198, 20.534], [4.541, 6.883, 23.567], [4.907, 0.14, 22.753], [1.867, 0.187, 18.376], [8.001, 9.707, 16.944], [10.177, 3.242, 17.134], [5.283, 1.737, 20.789], [4.211, 3.515, 17.762], [1.287, 10.39, 23.779], [7.904, 4.732, 14.79], [0.211, 2.371, 9.463], [7.021, 1.584, 16.368], [1.715, 3.325, 18.267], [4.385, 2.607, 14.373], [8.273, 0.554, 13.488], [1.708, 6.775, 14.394], [10.064, 4.785, 13.632], [10.656, 1.973, 13.008], [5.399, 9.582, 15.254], [10.537, 10.4, 14.943], [3.931, 5.186, 14.752], [0.853, 10.12, 16.676], [2.993, 0.452, 10.568], [2.128, 9.044, 13.784], [8.312, 4.103, 17.214], [2.608, 1.557, 16.177], [3.118, 8.434, 18.233], [1.263, 5.087, 14.567]]}, "run_times": ["melt and quench of 2 cells with the learned potential PET-MAD, 64 runs (163 atoms): 3,030 to 8,620 s each on 4 vCPUs (AMD EPYC, Intel Xeon).", "r²SCAN relaxation, 128 runs (163 atoms): 146 to 1,236 s each on 16 vCPUs (AMD EPYC, Intel Xeon).", "HSE06 single point, 4 runs (163 atoms): 432 to 804 s each on 16 vCPUs (AMD EPYC)."]}